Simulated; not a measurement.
{"formula": "TiZnInGa", "space_group": "Pmmm", "property": "orbital make-up of the electronic states", "method": {"name": "r²SCAN, with Löwdin's projections of the states", "program": "our DFT code", "known_error": "In our tests on 61 crystals, our DFT code and VASP agreed within 0.05 eV on a centre and 1 point on a share nine times in ten, but another choice of orbitals often changes a share by 10 to 60% of itself, and typically moves a centre by 0.1 eV, or by 0.3 for an early metal's d and 0.7 for a metal's p."}, "notes": ["Our DFT code projects the states on free atoms' orbitals, made orthogonal by Löwdin's method, and our own script averages over energy, so counts and shares are approximate.", "A shell's centre is the mean energy of the middle 80% of its filled states, over all its element's atoms, and its marks are the means around their 10% and 90% points. Its count includes its share of the bonds, so a formally empty shell has one too.", "In our tests against measurement (in arXiv:1505.05245 and arXiv:2007.11150), r²SCAN put the d states of Zn and Cd 1.6 to 3.2 eV too high.", "Energies are from the Fermi level, and states are counted down to −17 eV. A shell may have gaps between its marks, so its centre is a mean and needn't be a level. Weight in a distant band can pull a mark far out, and the centre too.", "Densities of states are of both spins, and are converged to about 5%, except beside narrow peaks and in dips. Those at the Fermi level are averaged over about 0.1 eV, so beside a steep edge they take in its tail.", "The rest of the states lies in shells that aren't named, such as most elements' outer s, or in no orbital, as between the atoms. Most metals' empty p shells aren't projected on, so their neighbours' counts and shares take in part of that weight.", "These states are calculated without spin–orbit coupling, which would split In 5p."], "structure": {"cell": {"a": 4.011, "b": 4.023, "c": 4.143}, "sites": [["Ti", "1a", 0, 0, 0], ["Zn", "1g", 0, 0.5, 0.5], ["In", "1d", 0.5, 0, 0.5], ["Ga", "1f", 0.5, 0.5, 0]], "relaxed_in": "r²SCAN", "starting_structure": "a calculated one from the Alexandria database"}, "values": {"filled_shells": {"Ti 3d": {"electrons_per_atom": 3.2, "centre_eV": -1.77, "lower_mark_eV": -5.0, "upper_mark_eV": -0.3}, "Zn 3d": {"electrons_per_atom": 9.9, "centre_eV": -7.91, "lower_mark_eV": -8.2, "upper_mark_eV": -7.6}, "In 5s": {"electrons_per_atom": 1.1, "centre_eV": -6.66, "lower_mark_eV": -10.1, "upper_mark_eV": -2.8}, "In 5p": {"electrons_per_atom": 2.5, "centre_eV": -4.19, "lower_mark_eV": -8.8, "upper_mark_eV": -1.3}, "Ga 4s": {"electrons_per_atom": 1.2, "centre_eV": -6.97, "lower_mark_eV": -10.1, "upper_mark_eV": -3.0}, "Ga 4p": {"electrons_per_atom": 2.6, "centre_eV": -3.82, "lower_mark_eV": -8.3, "upper_mark_eV": -1.3}}, "states_at_the_fermi_level_per_eV_per_atom": 0.29, "mean_states_per_eV_per_atom_in_ranges_from_the_fermi_level": {"−1.5 to 0 eV": 0.4, "−0.3 to 0 eV": 0.33, "0 to 0.3 eV": 0.26, "0 to 1.5 eV": 0.81}, "shares_at_the_fermi_level_percent": {"Ti 3d": 69, "In 5p": 10, "Ga 4p": 9, "Ga 4s": 1, "In 5s": 1, "Zn 3d": 1, "the rest": 9}, "states_at_the_fermi_level_per_eV_per_atom_of_its_element": {"Ti 3d": 0.82, "Zn 3d": 0.008, "In 5s": 0.01, "In 5p": 0.12, "Ga 4s": 0.013, "Ga 4p": 0.11}}, "ground_state": {"method": "r²SCAN", "program": "our DFT code", "energy_above_hull_meV_per_atom": 86, "magnetic_order": "none"}, "notes_on_the_results": {"notes": ["Within 1.5 eV of the Fermi level the density of states, per eV and atom and averaged over about 0.1 eV, is highest (1.46) at +1.20 eV. Within 1.5 eV of the Fermi level it is lowest (0.25) at +0.20 eV."]}, "run_times": {"this_property": ["Our DFT code, r²SCAN single point with density of states (4 atoms, 9×9×9 k-mesh, 16×16×16 k-mesh for the density of states): 35 s on 4 vCPUs (AMD EPYC)."]}}